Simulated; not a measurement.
{"formula": "CdSnSbAs", "space_group": "I2_12_12_1", "property": "Seebeck coefficient against doping and temperature", "of": {"carriers": "electrons"}, "method": {"name": "Boltzmann equation at a constant relaxation time, on r²SCAN's bands with spin–orbit coupling and without rVV10", "program": "The DFT code and BoltzTraP2 26.3.1", "known_error": "In our tests on six undoped semimetals at 300 K, it had the wrong sign in four, and missed the measured coefficients by 9 to 177 μV/K. In later tests with the DFT code on ScAs and WSi₂, whose bands overlap by over 1 eV, it had the right signs, and missed their small coefficients by up to 7 μV/K. In our tests on 18 doped crystals with gaps under 1 eV in r²SCAN, it missed 76 measured coefficients by 24 μV/K in the median, and nine in ten by under 100."}, "notes": ["BoltzTraP2 interpolated the bands from 274 k-points that symmetry leaves distinct, and misses further points near the edges by about 2 meV.", "The undoped values hang on the gap, and the coefficient above all on the assumption that electrons and holes have the same relaxation time.", "Each mass is that of one parabolic band with as many electrons and the same conductivity or Seebeck coefficient. Those are of the electrons alone, and count the undoped crystal's own among them.", "The values without an axis are for grains of all orientations side by side.", "While one sign of carrier conducts, the coefficient depends on how the relaxation time changes with energy, and not on its length. The second set of values has scattering in proportion to the density of states, which in doped crystals missed measurements by more, nearly always falling short, and sometimes had the wrong sign.", "Doping only moves the Fermi level in the static crystal's bands, which is crude at 10²¹ per cm³. Phonon drag and polarons are left out, and whether the crystal can be so doped or so heated isn't calculated."], "caution": "Some of these results are doubtful; see the notes after them.", "structure": {"cell": {"a": 6.282, "b": 6.355, "c": 12.459}, "sites": [["Cd", "4c", 0, 0.25, 0.1119], ["Sn", "4c", 0, 0.25, 0.619], ["Sb", "4a", 0.758, 0, 0.25], ["As", "4b", 0.25, 0.9909, 0]], "relaxed_in": "r²SCAN+rVV10", "starting_structure": "a calculated one from the Open Quantum Materials Database"}, "values": {"net_doping_per_cm3": [1e+18, 1e+19, 1e+20, 1e+21], "seebeck_coefficient_microvolt_per_K": {"300 K": [-85, -70, -48, null], "600 K": [-83, -131, -95, null], "900 K": [-87, -128, -138, null]}, "seebeck_coefficient_with_scattering_by_density_of_states_microvolt_per_K": {"300 K": [-62, 20, -7, null], "600 K": [-51, -9, 1, null], "900 K": [-43, -28, 5, null]}, "seebeck_coefficient_by_axis_microvolt_per_K": {"a": {"300 K": [-84, -69, -48, null], "600 K": [-82, -130, -96, null], "900 K": [-87, -128, -140, null]}, "b": {"300 K": [-84, -73, -50, null], "600 K": [-83, -138, -100, null], "900 K": [-90, -134, -144, null]}, "c": {"300 K": [-87, -68, -44, null], "600 K": [-83, -127, -90, null], "900 K": [-84, -122, -131, null]}}, "conductivity_over_relaxation_time_1e18_per_ohm_m_s": {"300 K": [0.64, 2.6, 14, null], "600 K": [1.5, 2.5, 14, null], "900 K": [3.1, 3.6, 13, null]}, "conductivity_over_relaxation_time_by_axis_1e18_per_ohm_m_s": {"a": {"300 K": [0.65, 2.6, 14, null], "600 K": [1.5, 2.5, 14, null], "900 K": [3.1, 3.6, 13, null]}, "b": {"300 K": [0.56, 2.3, 14, null], "600 K": [1.4, 2.3, 14, null], "900 K": [2.9, 3.5, 13, null]}, "c": {"300 K": [0.69, 2.8, 14, null], "600 K": [1.6, 2.7, 14, null], "900 K": [3.2, 3.7, 13, null]}}, "undoped_seebeck_coefficient_microvolt_per_K": {"300 K": -61, "600 K": -71, "900 K": -81}, "undoped_seebeck_coefficient_with_scattering_by_density_of_states_microvolt_per_K": {"300 K": -81, "600 K": -56, "900 K": -44}, "undoped_seebeck_coefficient_by_axis_microvolt_per_K": {"a": {"300 K": -61, "600 K": -70, "900 K": -82}, "b": {"300 K": -57, "600 K": -70, "900 K": -84}, "c": {"300 K": -65, "600 K": -72, "900 K": -78}}, "undoped_conductivity_over_relaxation_time_1e18_per_ohm_m_s": {"300 K": 0.51, "600 K": 1.4, "900 K": 3.0}, "undoped_conductivity_over_relaxation_time_by_axis_1e18_per_ohm_m_s": {"a": {"300 K": 0.52, "600 K": 1.5, "900 K": 3.0}, "b": {"300 K": 0.45, "600 K": 1.3, "900 K": 2.9}, "c": {"300 K": 0.55, "600 K": 1.5, "900 K": 3.1}}, "undoped_carriers_of_each_sign_per_cm3": {"300 K": 1.1e+18, "600 K": 4.4e+18, "900 K": 1.3e+19}, "fermi_level_above_the_conduction_band_bottom_eV": {"300 K": [0.07, 0.2, 0.4, null], "600 K": [0.1, 0.17, 0.38, null], "900 K": [0.12, 0.15, 0.35, null]}, "conductivity_mass_in_electron_masses": {"300 K": [0.072, 0.11, 0.2, null], "600 K": [0.11, 0.13, 0.21, null], "900 K": [0.15, 0.16, 0.22, null]}, "seebeck_mass_in_electron_masses": {"300 K": [0.059, 0.11, 0.35, null], "600 K": [0.11, 0.15, 0.37, null], "900 K": [0.21, 0.23, 0.4, null]}, "highest_power_factor_over_relaxation_time_1e10_W_per_m_K2_s": {"300 K": 3.7, "600 K": 15, "900 K": 34}, "doping_at_that_power_factor_per_cm3": {"300 K": 2e+20, "600 K": 2e+20, "900 K": 3e+20}, "seebeck_coefficient_at_that_power_factor_microvolt_per_K": {"300 K": -38, "600 K": -76, "900 K": -107}, "with_a_coefficient_of_at_least_100_microvolt_per_K": {"highest_power_factor_over_relaxation_time_1e10_W_per_m_K2_s": {"600 K": 12}, "doping_at_that_power_factor_per_cm3": {"600 K": 8e+19}, "seebeck_coefficient_at_that_power_factor_microvolt_per_K": {"600 K": -100}}, "gap_of_these_bands_eV": 0.01}, "ground_state": {"method": "r²SCAN+rVV10", "program": "dft", "energy_above_hull_meV_per_atom": 21, "magnetic_order": "none"}, "notes_on_the_results": {"notes": ["The undoped crystal's own electrons and holes change the coefficient by 10 μV/K or more up to 10¹⁸ per cm³ at 300 K, up to 10¹⁹ at 600 K and up to 10¹⁹ at 900 K, and the second set's often at heavier doping and lower temperature too. Those values hang on the gap, and on giving electrons and holes the same relaxation time. r²SCAN usually makes a gap too narrow. HSE06 gives these bands a gap of 0.01 eV.", "The bands have next to no gap or overlap, against a gap or overlap of under 0.05 eV without spin–orbit coupling. A narrow gap or an overlap can change much with the method, and these results with it.", "Within 0.3 eV of their bottom, the conduction bands have minima at Γ (one valley) and at the zone-boundary point k = (0.5, 0.5, 0) (2 valleys, 0.23 eV higher). Here k is in the reciprocal axes of the conventional cell. Valleys with a barrier of under 15 meV between them count as one.", "If the real crystal has a gap, even HSE06 may leave it too narrow or closed, since the structure was relaxed without one, which can move the bonds that set it.", "A null Seebeck coefficient at one doping is where the Fermi level would lie over 0.5 eV beyond the gap, which wasn't calculated.", "The highest power factor is sought among the dopings of 10¹⁷ to 10²¹ per cm³ that give the coefficient the carriers' own sign, and leave the Fermi level within 0.5 eV of the gap. At 300, 600 and 900 K it is still rising at one of those limits. At 300 and 600 K its coefficient is under 100 μV/K in size, so the carriers' own conduction of heat would leave a poor thermoelectric.", "The remaining notes are on the crystal's structure and ground state.", "The ground state's bands, in r²SCAN+rVV10, touch or overlap only slightly, and that functional can close a real gap."]}, "run_times": {"this_property": ["r²SCAN single point, 2 runs (8 atoms): 10 s (36 k-points) and 27 s (360 k-points) on 4 vCPUs (AMD EPYC).", "r²SCAN single point with band energies, 2 runs (8 atoms, 200 k-points): 18 s (bands at 169 k-points) and 26 s (bands at 520 k-points) on 16 vCPUs (AMD EPYC).", "r²SCAN single point with band energies, 2 runs (8 atoms, 200 k-points): 17 s (bands at 10 k-points) and 18 s (bands at 14 k-points) on 4 vCPUs (AMD EPYC).", "r²SCAN+SOC single point with band energies, 4 runs (8 atoms, 200 k-points): from 34 s (bands at 32 k-points) to 59 s (bands at 118 k-points) on 16 vCPUs (AMD EPYC), summing to 3.0 min.", "BoltzTraP2, band interpolation and Boltzmann transport (8 atoms, 10 bands, 274 irreducible k-points): 12 s on 4 vCPUs (AMD EPYC).", "BoltzTraP2, band interpolation and search for valleys (8 atoms, 10 bands, 274 irreducible k-points): 10 s on 4 vCPUs (AMD EPYC).", "Together these used 65 vCPU-minutes."]}}